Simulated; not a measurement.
{"formula": "Co3O2F4", "space_group": "P2_1/c", "property": "Bader charges", "method": {"name": "r²SCAN+U (U = 2.3 eV on Co), with Bader's analysis of the density", "program": "our DFT code", "known_error": "In our tests on over 100 crystals, our DFT code's and VASP's mean charges of an element differed by 0.01 e in the median, and by about 0.3 e at most, in perchlorates, where our DFT code's match a calculation with all the electrons."}, "notes": ["Sites are numbered by element in the order of the structure's list, and are given only where an element's atoms differ by 0.05 e or more.", "A Bader charge is not an oxidation state: in a salt it's usually smaller, and in an alloy it also counts how the atoms share the space.", "Our own script averages the atoms' charges, and gives any maximum of the density on a bond between two like atoms of a non-metal or metalloid to those atoms.", "The remaining notes are on the crystal's structure and ground state.", "In our tests on five chlorides and bromides, the gap in r²SCAN with a U was up to 1.5 eV too narrow. We have tested no fluoride, whose gap may be several eV too narrow.", "r²SCAN+U can choose the wrong magnetic order, or give one to a crystal that really has none."], "structure": {"cell": {"a": 4.547, "b": 4.616, "c": 10.301, "beta": 115.88}, "sites": [["Co", "2a", 0, 0, 0], ["Co", "4e", 0.2872, 0.0374, 0.3265], ["O", "4e", 0.033, 0.1831, 0.8336], ["F", "4e", 0.3029, 0.6865, -0.0004], ["F", "4e", 0.3832, 0.2262, 0.1692]], "relaxed_in": "r²SCAN+U (U = 2.3 eV on Co)", "starting_structure": "a calculated one from the Materials Project"}, "values": {"mean_charges_e": {"Co": 1.71, "O": -1.05, "F": -0.76}, "charges_of_unlike_sites_e": {"Co1": 1.54, "Co2": 1.8}, "mean_basin_volumes_Å3": {"Co": 8.2, "O": 12.5, "F": 11.9}}, "ground_state": {"method": "r²SCAN+U", "program": "our DFT code", "energy_above_hull_meV_per_atom": 76, "magnetic_order": "antiferromagnetic", "kind_of_order_is_decided_in_this_method": false}, "run_times": {"this_property": ["Our DFT code, r²SCAN+U single point with Bader charges (18 atoms, 196 k-points, spin-polarised): 71 s on 16 vCPUs (AMD EPYC)."]}}